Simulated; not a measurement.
{"series": "Capture at the levels of Sc_Y in bixbyite Y₂O₃", "what_changes": "the charge", "about": "These values are gathered from the members' own records, and the series may have further members that aren't given here. A pair of members is compared in the methods that have both. The methods disagree on it if two put it in opposite orders, each by more than any stated margin, and it's otherwise too close to tell if one is within that margin. Signs are counted likewise. A percentage is null where the mean size is within the margin. Agreement between methods doesn't show that they're right.", "quantities": [{"quantity": "the level above the valence band, in eV", "methods_and_checks": ["DFT, in supercells of 120 to 224 sites, with the screened hybrid HSE06, r²SCAN with 1/ε∞ of exact exchange (DD-r²SCAN), the middle-range hybrid HISS and plain r²SCAN. Each has its own band edges and its own curves, along the line between the two charges' minima. A small v is a vacancy. HSE06's levels passed their lab check, missing 55 measured ones, mostly in Si, Ge and GaN, by 0.13 eV on average (10% of the gap), while HISS's and r²SCAN's failed it. HSE06's differences within a host missed by 0.14 eV, nearly their own mean size, its only three in oxides were about 0.4 eV too shallow, and no gate oxide or silicon nitride was checked."], "members": [{"member": "(+1/0)", "note": "It lies on site 1 of Y's 2 kinds (6 O at a mean 2.28 Å in the crystal). Its own record has further notes.", "HSE06": 0.27, "DD-r²SCAN": 0.99, "HISS": 0.76}, {"member": "(0/-1)", "note": "It lies on site 1 of Y's 2 kinds (6 O at a mean 2.28 Å in the crystal). Its own record has further notes.", "HSE06": 5.42, "DD-r²SCAN": 6.16, "HISS": 6.13, "r²SCAN": 4.63}], "agreement": {"margin": 0.03, "all methods": {"on_each_member's_sign": {"agree": 2, "disagree": 0}, "on_each_pair's_order": {"disagree": 0}}, "DD-r²SCAN against HSE06": {"on_each_member's_sign": {"agree": 2, "disagree": 0}, "on_each_pair's_order": {"disagree": 0}, "mean_difference": 0.73, "mean_absolute_difference_as_percent_of_the_mean_size": 25.7, "mean_absolute_difference_in_changes_between_members_as_percent_of_their_mean_size": 0.4}, "HISS against HSE06": {"on_each_member's_sign": {"agree": 2, "disagree": 0}, "on_each_pair's_order": {"disagree": 0}, "mean_difference": 0.6, "mean_absolute_difference_as_percent_of_the_mean_size": 21.1, "mean_absolute_difference_in_changes_between_members_as_percent_of_their_mean_size": 4.3}}}, {"quantity": "the mean of the two charges' relaxation energies, in eV", "methods_and_checks": ["DFT, in supercells of 120 to 224 sites, with the screened hybrid HSE06, r²SCAN with 1/ε∞ of exact exchange (DD-r²SCAN), the middle-range hybrid HISS and plain r²SCAN. Each has its own band edges and its own curves, along the line between the two charges' minima. A small v is a vacancy. These missed their lab check: 20 in HSE06, mostly in GaN, were too large by 0.17 eV on average (53% of their mean), as an offset and not a factor, though changes within a host were good to 28%."], "members": [{"member": "(+1/0)", "note": "It lies on site 1 of Y's 2 kinds (6 O at a mean 2.28 Å in the crystal). Its own record has further notes. HSE06's, DD-r²SCAN's and HISS's rest on an extended curve.", "HSE06": 1.15, "DD-r²SCAN": 1.34, "HISS": 1.42}, {"member": "(0/-1)", "note": "It lies on site 1 of Y's 2 kinds (6 O at a mean 2.28 Å in the crystal). Its own record has further notes. HSE06's, DD-r²SCAN's, HISS's and r²SCAN's rest on an extended curve.", "HSE06": 1.28, "DD-r²SCAN": 1.31, "HISS": 1.38, "r²SCAN": 1.16}], "agreement": {"margin": 0.03, "all methods": {"on_each_member's_sign": {"agree": 2, "disagree": 0}, "on_each_pair's_order": {"agree": 0}}, "DD-r²SCAN against HSE06": {"on_each_member's_sign": {"agree": 2, "disagree": 0}, "on_each_pair's_order": {"agree": 0, "disagree": 0}, "mean_difference": 0.11, "mean_absolute_difference_as_percent_of_the_mean_size": 9.1, "mean_absolute_difference_in_changes_between_members_as_percent_of_their_mean_size": 123.1}, "HISS against HSE06": {"on_each_member's_sign": {"agree": 2, "disagree": 0}, "on_each_pair's_order": {"agree": 0}, "mean_difference": 0.185, "mean_absolute_difference_as_percent_of_the_mean_size": 15.2, "mean_absolute_difference_in_changes_between_members_as_percent_of_their_mean_size": 130.8}}}, {"quantity": "the classical barrier to capturing a hole, in eV, where the level is in the gap and the curves give one under 2.5", "methods_and_checks": ["DFT, in supercells of 120 to 224 sites, with the screened hybrid HSE06, r²SCAN with 1/ε∞ of exact exchange (DD-r²SCAN), the middle-range hybrid HISS and plain r²SCAN. Each has its own band edges and its own curves, along the line between the two charges' minima. A small v is a vacancy. These missed their lab check: half of 16 in HSE06 were 0.12 to 2.3 eV where the measured activation energy is under 0.09, so a high one doesn't show that the real capture is slow."], "members": [{"member": "(+1/0)", "note": "It lies on site 1 of Y's 2 kinds (6 O at a mean 2.28 Å in the crystal). Its own record has further notes. HSE06's, DD-r²SCAN's and HISS's rest on an extended curve.", "DD-r²SCAN": 0.01, "HISS": 0.07}, {"member": "(0/-1)", "note": "It lies on site 1 of Y's 2 kinds (6 O at a mean 2.28 Å in the crystal). Its own record has further notes. HSE06's is over 2.5."}]}]}